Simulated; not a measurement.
{"material": "amorphous Si₆₆H₂₄O₁₀ at 2.247 g/cm³", "family": "covalent amorphous films", "design": {"base": "Si", "second": "O", "second_percent": 10, "third": "H", "third_percent": 24, "fourth": null, "fourth_percent": 0, "packing": 100}, "nominal_atomic_percent": {"H": 24.0, "O": 10.0, "Si": 66.0}, "method": "One cell of this glass, which learned potentials quenched from the melt and DFT then relaxed. One cell's values scatter about the glass's. Springs hindered gas molecules from forming while it was hot, and O from bonding to C or H. The density is an input. So fast a quench leaves far more dangling bonds than a real film has, and the composition may really crystallise or unmix. VASP then calculated the cells in r²SCAN+rVV10 at one k-point, without spin. A cell counts as relaxed if no force is over 0.15 eV/Å. A learned potential proposes how the ions follow a strain or a field, and directions in which it slides are pinned. That can leave one cell's modulus a fifth too high. The moduli are Voigt's averages, an upper bound. Neighbours are counted within 0.4 Å of the sum of their covalent radii but not across four-membered rings, and their means are over the atoms other than hydrogen. The mean bond length averages each kind of bond's median, and leaves out bonds to hydrogen. The formation energy is from the elements' crystals and molecules, whose runs had their own cutoff and k-meshes, with no correction. The electrons' responses are plain r²SCAN's. The spectrum is of independent electrons on a finer mesh, with the empty bands raised by HSE06's shift. The index is at 633 nm, from ε∞ in a finite field, with that spectrum's dispersion. A defect's absorption can pull a cell's index below √ε∞.", "check_against_measurements": {"summary": "Against measurements on deposited films, at their measured densities, this method's mean error, and its root-mean-square error in a change, were: Young's modulus 15% high and 31% (9 cases, and 4 with no value); index 31% high and 76% (10 cases, and 7 with no value); dielectric constant κ 4% low and 23% (13 cases, and 1 with no value). Over amorphous materials of all sorts, they were 1% high and 2% for 50 bond lengths, and 1% high and 13% for 53 coordination numbers. The index did no better than predicting no change. No formation energy or thermal conductivity was compared.", "properties": {"Young's modulus": {"bar": "missed, with an error in a change of 31%, against a bar of 22% and 143% for predicting no change", "least_change_taken_as_resolved": "37%"}, "dielectric constant κ": {"bar": "missed, with an error in a change of 23%, against a bar of 15% and 40% for predicting no change", "least_change_taken_as_resolved": "27%"}, "mean bond length": {"bar": "missed, with an error in a change of 2.7% among films, against a bar of 2% and 22% for predicting no change", "least_change_taken_as_resolved": "4%"}, "mean coordination number": {"bar": "missed, with an error in a change of 13% (15% among films), against a bar of 10% and 69% for predicting no change", "least_change_taken_as_resolved": "17%"}}, "failed": {"refractive index": "an error in a change of 76%, against a bar of 3.5% and 18% for predicting no change"}}, "atoms_in_the_cell": {"H": 28, "O": 12, "Si": 78}, "density_g_per_cm3": 2.247, "youngs_modulus_gpa": 91.201, "mean_coordination": 3.711, "mean_bond_length_angstrom": 2.235, "formation_energy_ev_per_atom": -0.246, "pressure_gpa": 2.412, "bulk_modulus_gpa": 63.265, "shear_modulus_gpa": 36.198, "hse06_gap_between_levels_at_gamma_ev": 0.137, "failures": ["It gave no response to a field. Its gap in r²SCAN is under 0.25 eV, which is too narrow for a finite field."], "structure_from_the_learned_potential": {"cubic_cell_side_angstrom": 12.123, "positions_angstrom": {"H": [[2.621, 10.966, 8.766], [12.05, 2.634, 4.781], [3.228, 12.015, 6.678], [4.631, 1.435, 11.925], [11.492, 3.922, 10.872], [2.866, 2.159, 6.143], [5.525, 0.376, 6.664], [6.301, 10.357, 4.884], [5.006, 8.241, 7.68], [3.113, 7.003, 8.702], [3.381, 3.199, 1.452], [0.221, 6.585, 11.246], [11.57, 8.407, 10.723], [1.947, 7.874, 5.157], [4.029, 5.852, 0.977], [2.165, 7.54, 10.804], [10.135, 8.731, 8.866], [4.816, 2.323, 7.82], [0.705, 3.248, 0.392], [6.144, 10.384, 7.701], [3.602, 1.432, 9.87], [11.932, 3.764, 7.161], [1.578, 7.471, 0.815], [5.115, 4.292, 6.95], [3.097, 7.887, 7.176], [4.918, 10.53, 6.507], [4.402, 2.985, 5.32], [1.654, 2.237, 2.249]], "O": [[0.902, 5.434, 9.384], [2.499, 4.087, 7.823], [1.722, 3.109, 10.243], [3.5, 5.778, 6.026], [3.497, 4.9, 10.156], [0.458, 7.911, 8.567], [0.315, 6.343, 4.078], [1.625, 4.24, 5.18], [2.821, 5.873, 3.494], [10.779, 6.078, 7.961], [0.902, 4.172, 2.712], [1.027, 6.048, 6.866]], "Si": [[5.797, 10.351, 9.145], [3.274, 10.6, 11.861], [2.168, 4.402, 9.404], [0.86, 0.945, 8.261], [7.982, 4.463, 7.826], [7.139, 8.466, 9.835], [2.413, 8.774, 6.237], [11.086, 9.006, 5.634], [3.39, 11.332, 3.765], [7.602, 7.446, 3.702], [5.131, 5.167, 10.015], [11.075, 7.265, 3.972], [9.524, 1.836, 0.894], [1.636, 0.165, 12.05], [2.219, 9.491, 2.899], [11.436, 9.758, 0.638], [2.141, 1.513, 10.148], [2.167, 0.885, 6.368], [9.3, 3.945, 3.786], [4.146, 5.895, 4.498], [10.156, 8.351, 10.312], [2.185, 4.984, 6.509], [0.231, 10.195, 4.126], [8.712, 11.926, 9.763], [6.983, 6.096, 1.902], [8.029, 8.147, 7.565], [0.982, 0.939, 2.15], [7.509, 10.498, 0.888], [10.633, 10.68, 2.613], [5.143, 10.58, 1.264], [10.26, 1.043, 10.98], [10.574, 3.129, 10.028], [9.878, 4.09, 1.49], [11.379, 2.62, 7.927], [5.839, 5.268, 7.775], [8.476, 9.578, 2.829], [0.119, 4.283, 1.266], [8.569, 9.922, 10.996], [7.672, 10.87, 4.567], [9.84, 1.48, 6.626], [8.554, 4.305, 10.04], [1.361, 0.081, 4.338], [5.973, 1.42, 7.616], [11.906, 11.058, 8.67], [9.326, 6.206, 7.15], [9.018, 6.202, 0.778], [6.497, 0.366, 9.62], [7.055, 0.789, 3.526], [5.081, 3.735, 4.223], [1.622, 9.27, 0.728], [10.722, 7.649, 1.579], [1.393, 5.173, 3.849], [6.601, 3.744, 11.228], [10.808, 0.895, 2.547], [9.806, 11.558, 7.75], [5.039, 6.949, 0.957], [5.95, 7.422, 6.878], [0.453, 9.161, 7.454], [3.265, 7.874, 9.883], [0.328, 6.476, 0.578], [6.643, 3.796, 1.441], [4.628, 2.782, 2.151], [11.802, 11.381, 11.062], [8.741, 6.563, 10.647], [5.322, 7.33, 10.808], [9.259, 6.088, 4.777], [9.002, 9.938, 6.318], [4.943, 0.447, 2.603], [6.079, 1.497, 11.572], [4.223, 9.908, 5.369], [10.672, 2.156, 4.532], [0.219, 6.353, 8.223], [7.275, 2.95, 4.388], [3.544, 10.127, 9.587], [7.53, 0.748, 1.207], [5.402, 7.913, 4.56], [7.764, 2.514, 6.633], [4.397, 8.641, 2.443]]}}, "structure_relaxed_by_dft": {"cubic_cell_side_angstrom": 12.123, "positions_angstrom": {"H": [[2.612, 11.008, 8.745], [12.075, 2.572, 4.813], [3.226, 12.039, 6.705], [4.612, 1.383, 11.89], [11.495, 3.967, 10.886], [2.9, 2.186, 6.065], [5.491, 0.403, 6.642], [6.318, 10.298, 4.917], [4.987, 8.281, 7.666], [3.108, 7.051, 8.712], [3.351, 3.193, 1.438], [0.407, 6.653, 11.307], [11.558, 8.304, 10.778], [1.899, 7.834, 5.109], [4.03, 5.846, 0.927], [2.133, 7.668, 10.818], [10.152, 8.776, 8.914], [4.829, 2.363, 7.847], [0.631, 3.124, 0.444], [6.182, 10.464, 7.624], [3.587, 1.468, 9.87], [11.877, 3.798, 7.102], [1.76, 6.868, 1.176], [5.092, 4.292, 6.954], [3.075, 7.85, 7.154], [4.869, 10.457, 6.555], [4.439, 2.959, 5.368], [1.675, 2.291, 2.284]], "O": [[0.884, 5.49, 9.399], [2.459, 4.103, 7.848], [1.713, 3.172, 10.282], [3.485, 5.762, 6.029], [3.493, 4.961, 10.151], [0.435, 7.959, 8.555], [0.337, 6.359, 4.085], [1.593, 4.239, 5.195], [2.83, 5.812, 3.491], [10.766, 6.115, 7.948], [0.829, 4.168, 2.726], [1.021, 6.073, 6.879]], "Si": [[5.84, 10.394, 9.075], [3.346, 10.704, 11.812], [2.149, 4.458, 9.425], [0.874, 1.024, 8.243], [7.976, 4.443, 7.835], [7.118, 8.521, 9.829], [2.382, 8.713, 6.193], [11.077, 9.017, 5.607], [3.398, 11.339, 3.809], [7.6, 7.418, 3.681], [5.133, 5.202, 10.007], [11.082, 7.249, 3.97], [9.522, 1.825, 0.867], [1.665, 0.225, 12.058], [2.197, 9.531, 2.882], [11.377, 9.706, 0.55], [2.124, 1.581, 10.146], [2.191, 0.927, 6.359], [9.31, 3.929, 3.789], [4.145, 5.843, 4.507], [10.141, 8.288, 10.33], [2.158, 4.989, 6.521], [0.214, 10.217, 4.092], [8.754, 11.928, 9.801], [6.975, 6.058, 1.89], [8.027, 8.146, 7.579], [1.002, 0.993, 2.165], [7.5, 10.478, 0.892], [10.623, 10.672, 2.552], [5.143, 10.597, 1.25], [10.334, 1.04, 10.978], [10.592, 3.144, 10.042], [9.847, 4.066, 1.484], [11.362, 2.664, 7.913], [5.834, 5.277, 7.755], [8.472, 9.562, 2.836], [0.059, 4.219, 1.263], [8.593, 9.912, 11.025], [7.667, 10.865, 4.584], [9.828, 1.464, 6.637], [8.54, 4.243, 10.055], [1.362, 0.094, 4.346], [5.962, 1.431, 7.61], [11.963, 11.107, 8.638], [9.304, 6.198, 7.156], [9.027, 6.177, 0.78], [6.539, 0.387, 9.605], [7.058, 0.767, 3.494], [5.078, 3.697, 4.236], [1.629, 9.517, 0.706], [10.776, 7.568, 1.575], [1.378, 5.154, 3.848], [6.564, 3.736, 11.238], [10.809, 0.89, 2.536], [9.827, 11.549, 7.775], [5.049, 6.942, 0.926], [5.944, 7.451, 6.878], [0.457, 9.188, 7.424], [3.25, 7.937, 9.888], [0.446, 6.403, 0.628], [6.646, 3.746, 1.452], [4.598, 2.792, 2.148], [11.864, 11.368, 11.038], [8.724, 6.5, 10.637], [5.325, 7.386, 10.798], [9.255, 6.07, 4.786], [8.999, 9.939, 6.333], [4.91, 0.455, 2.619], [6.059, 1.477, 11.557], [4.196, 9.874, 5.382], [10.681, 2.135, 4.541], [0.203, 6.393, 8.226], [7.282, 2.925, 4.365], [3.581, 10.191, 9.533], [7.537, 0.739, 1.173], [5.371, 7.883, 4.526], [7.756, 2.51, 6.619], [4.353, 8.635, 2.396]]}}, "run_times": ["melt and quenches on learned NEPs in LAMMPS, and an anneal on PET-MAD-S 1.6, 6 runs (118 to 123 atoms): 5,078 to 6,959 s each on 4 vCPUs (AMD EPYC).", "r²SCAN+rVV10 relaxation in VASP, 6 runs (118 to 123 atoms): 572 to 1,520 s each on 16 vCPUs (AMD EPYC, Intel Xeon).", "r²SCAN response to a field in VASP, with no result, 3 runs: 88 to 6,579 s each on 16 vCPUs (AMD EPYC, Intel Xeon).", "r²SCAN+rVV10 elastic constants in VASP, 6 runs (118 to 123 atoms): 813 to 3,540 s each on 16 vCPUs (AMD EPYC, Intel Xeon).", "HSE06 levels in VASP, 4 runs (118 to 123 atoms): 110 to 775 s each on 16 vCPUs (AMD EPYC, Intel Xeon).", "r²SCAN optical spectrum in VASP, 4 runs (118 to 123 atoms): 526 to 637 s each on 16 vCPUs (AMD EPYC, Intel Xeon).", "r²SCAN response to a field in VASP (123 atoms): 2,964 s on 16 vCPUs (AMD EPYC).", "r²SCAN+rVV10 force constants in VASP (123 atoms): 1,556 s on 16 vCPUs (AMD EPYC)."]}